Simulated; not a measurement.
{"formula": "FrScO2", "space_group": "Pna2_1", "property": "relaxed structure and formation energy", "method": {"name": "r²SCAN", "program": "dft", "known_error": "On oxides and halides in our tests, it missed measured formation enthalpies by 0.07 eV per atom and volumes by 1% on average."}, "notes": ["The values with spin–orbit coupling rest on a further run, with no atom moved. All the others leave it out.", "The hull is built from a list of measured and predicted phases of these elements, in the same method. Most of those were relaxed by a learned potential and then loosely by DFT, which in a few left the potential's cell as it was.", "A label such as O1 counts that element's sites, in the structure's order.", "Rough estimates, from structures that learned potentials relaxed, put some other structures of this formula higher, and DFT didn't calculate them.", "Nearly all the compounds of Fr from which the hull is built are copies of like elements' compounds, so a missing competing phase is likelier than usual.", "Francium has no stable isotope, so this crystal is radioactive.", "The gap in r²SCAN is typically 20 to 30% too narrow, by our tests."], "structure": {"cell": {"a": 6.353, "b": 8.659, "c": 6.358}, "sites": [["Fr", "4a", 0.061, 0.1217, 0], ["Sc", "4a", 0.0403, 0.6265, 0.0071], ["O", "4a", 0.0069, 0.533, 0.2889], ["O", "4a", 0.1668, 0.2028, 0.4794]], "relaxed_in": "r²SCAN", "before_relaxation": {"source": "a guess, made by putting other elements into another crystal's structure, with its cell estimated from like compounds, by learned potentials and a fit to DFT's volumes", "space_group": "Pna2_1", "cell": {"a": 6.411, "b": 8.675, "c": 6.375}, "sites": [["Fr", "4a", 0.0603, 0.1217, 0], ["Sc", "4a", 0.0436, 0.6261, 0.0065], ["O", "4a", 0.01, 0.5429, 0.2979], ["O", "4a", 0.1615, 0.2003, 0.4689]]}}, "values": {"formation_energy_eV_per_atom": -2.869, "energy_above_hull_meV_per_atom": 0, "band_gap_eV": 3.9, "gap_is_direct": true, "least_direct_gap_eV": 3.9, "density_g_per_cm3": 5.7, "volume_Å3_per_atom": 21.86, "magnetic_order": "none", "formation_energy_with_spin_orbit_eV_per_atom": -2.872, "band_gap_with_spin_orbit_eV": 3.9, "least_direct_gap_with_spin_orbit_eV": 3.9, "dimensions_of_bonding": 3, "is_polar": true, "nearest_neighbours_Å": {"Sc–O": 1.98, "Fr–O": 3.15}, "neighbours": {"Fr": "9 O at 3.15 to 4.02 Å, 6 Sc at 3.73 to 4.10 Å and 4 Fr (2 at 3.88 and 2 at 3.89 Å) [2 more O at 4.19 to 4.23 Å]", "Sc": "4 O (3 at 1.98 and 1 at 1.99 Å) [ScO₄ tetrahedron]", "O1": "2 Sc at 1.98 Å (159° apart) and 5 Fr at 3.15 to 4.02 Å", "O2": "2 Sc at 1.98 and 1.99 Å (150° apart) and 3 Fr (1 at 3.16, 1 at 3.20 and 1 at 3.45 Å)"}, "shortest_distances_of_other_pairs_Å": {"Sc–Sc": 3.83}, "lowest_mixture_of_other_formulas": [{"formula": "Fr3ScO3", "space_group": "P2_1/c", "share_of_atoms": 0.583, "formation_energy_eV_per_atom": -2.103, "structure_is_by_analogy": true}, {"formula": "Sc2O3", "space_group": "Ia-3", "share_of_atoms": 0.417, "formation_energy_eV_per_atom": -3.857, "structure_is_from": "the Materials Project"}], "energy_above_that_mixture_meV_per_atom": -35}, "notes_on_the_results": {"notes": ["DFT reaches this structure both by itself and after a learned potential has taken the relaxation's first steps. No distortion of lower symmetry was looked for, except any that an order of spins or orbitals brings, so the crystal may be unstable against one.", "Through its 4 O, Sc shares corners with 4 Sc (Sc–O–Sc 150 to 159°). That count leaves out Fr.", "The formation energy is relative to bcc Fr (a calculated form, as the solid has never been made), hcp Sc (ferromagnetic in r²SCAN, unlike the real metal; the moments lower that metal by about 40 meV per Sc atom) and O₂ molecules.", "The relaxed crystal is itself among the listed phases, one built by analogy with a form of CsScO₂.", "No moments survive from a start with parallel spins.", "The band gap is direct, at Γ."]}, "run_times": {"relaxation_and_ground_state": ["The learned potential PET-MAD, first guess at the structure, which DFT may not use (16 atoms): 14 s on 4 vCPUs (AMD EPYC).", "r²SCAN single point, 4 runs (16 atoms): from 24 s (3×3×3 k-mesh) to 2.1 min (36 k-points, spin-polarised) on 4 vCPUs (Intel Xeon), summing to 5.6 min.", "r²SCAN relaxation, 2 runs (16 atoms): 85 s (3×3×3 k-mesh, 4 steps) and 3.8 min (36 k-points, 8 steps) on 4 vCPUs (Intel Xeon).", "r²SCAN single point with band energies (16 atoms, 36 k-points, bands at 66 k-points): 23 s on 16 vCPUs (Intel Xeon).", "r²SCAN single point with band energies (16 atoms, 36 k-points, bands at 18 k-points): 60 s on 4 vCPUs (Intel Xeon).", "r²SCAN+SOC single point with band energies (16 atoms, 3×3×3 k-mesh, bands at 12 k-points): 1.8 min on 16 vCPUs (Intel Xeon).", "Together these used 82 vCPU-minutes."]}}